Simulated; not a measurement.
{"material": "amorphous SiO₂/largely crystalline HfO₂ with an oxide layer of W", "family": "dipole layers between amorphous silica and largely crystalline hafnia", "design": {"dopant": "W", "codopant": null, "share": 50}, "added_cations_1e14_per_cm2": {"W": 7.26}, "method": "Learned potentials made this structure. NEP89 quenched the two films, and PET-MAD relaxed them, and then, with every mass set to 25 u, melted the middle of the stack at 5000 K, held it at 3200 K for 4.5 ps, cooled it to 1400 K in 9 ps and then to 100 K, and relaxed it. r²SCAN at 500 eV (PAW, Γ point, dipole correction) then relaxed it for up to 12 steps, towards 0.12 eV/Å. Atoms tagged 0 stayed where the potentials put them, and those tagged 2 moved as one body. The undoped stacks' and crystalline oxides' values were calculated beforehand in the DFT code, with the same PAW files. A threshold shift is the vacuum step of a blank, which is the same stack with a layer of HfO₂, less this stack's.", "check_against_measurements": "This method missed its check: for six elements, differences between mean shifts were 0.32 V off, where 0.25 was allowed and predicting no change gives 0.44. That supports a large change's direction, and not its size. The other quantities are unchecked. No measured shift was compared for W.", "limits": "There is no silicon channel, gate metal or fixed charge, and the layer was put at the interface by hand. The potentials have no explicit long-range electrostatics. PET-MAD's energies favour large dipoles more than r²SCAN's do, so it probably exaggerates differences between layers. The slab's free faces can set its gap. The melt's height is fixed by an assumed volume for each oxide, which the added thickness mostly repeats.", "note": "This is one small glass. Its step scatters from glass to glass by 0.6 to 1.2 V, depending on the layer, so only the mean of many is a prediction. A state's shares are as the DFT code divides it among the atoms, and another division would give other shares.", "zero_of_the_shifts": "The blank only adds HfO₂ to HfO₂, which should shift nothing, yet its vacuum step lies 0.26 ± 0.05 V from that of the stack with no layer, for an unknown cause. So the zero of these shifts is unsure by about that much, and those from the blank were mostly more negative than the measured ones. This layer's mean shift is negative from the blank and positive from the stack with no layer, so the calculation doesn't show which way it moves a threshold.", "threshold_shift_of_all_cells_V": {"mean": -0.239, "standard_error": 0.08, "cells": 127, "mean_from_the_stack_with_no_layer": 0.022}, "r2SCAN": {"vacuum_step_hafnia_less_silica_eV": 0.698, "slab_gap_eV": 1.384, "highest_filled_state_shares": {"O": 0.95, "Si": 0.0, "Hf": 0.05, "W": 0.0}, "lowest_empty_state_shares": {"O": 0.38, "Si": 0.03, "Hf": 0.0, "W": 0.6}, "threshold_shift_V": -2.52, "largest_force_left_eV_per_angstrom": 0.113, "dopants": {"W": {"effective_coordination_number": 4.22, "oxygen_bond_angstrom": 1.81, "share_of_its_oxygens_on_Si": 0.27, "share_of_its_oxygens_on_Hf": 0.27}}, "Si_O_Si_bridges": 44, "oxygens_on_one_Si": 8, "O_O_bonds": 0}, "structure_from_the_learned_potentials": {"cell_angstrom": [10.5, 10.5, 31.0], "elements": "O O Si O O O O O O Si Si Si Si O O Si O Si O O O Si Si O O Si O O Si O O O O Si O Si Si O O Si O O O O O O O O Si O O O Si O O O O Si Si Si Si O Si Si O O O O O Si O O Hf O O Hf O Hf Hf O O O Hf Hf O O Hf O Hf O Hf O O O Hf O Hf O O O O O Hf O O O O O O O O O O O O O O O O Hf O O Hf Hf O O O Hf O O Hf Hf O O O Hf O O Hf Hf O Hf Hf Hf O O O O O W O O O O O O W O O O W W O O O W W O O O O O W O O W", "tags": "11001001010010001110111011101010100111100110100101100101011000010011101021212121212121112222221211111221222211121111211111121122221122221221212211111111111111111111111111111111", "positions_angstrom": [[0.531, 0.733, 12.553], [4.352, 8.074, 10.05], [0.344, 5.976, 6.332], [9.718, 9.804, 5.52], [2.52, 2.107, 9.748], [4.152, 6.838, 8.019], [7.251, 0.693, 5.405], [9.819, 3.033, 13.069], [0.529, 8.757, 7.639], [7.448, 0.295, 11.392], [0.458, 9.596, 9.011], [3.5, 6.407, 6.592], [5.067, 4.077, 9.832], [6.832, 5.11, 6.882], [0.654, 3.058, 8.063], [5.507, 4.121, 6.75], [6.893, 10.458, 9.903], [8.929, 8.402, 11.048], [8.213, 5.629, 9.241], [6.113, 8.684, 8.024], [3.118, 0.77, 11.964], [3.284, 2.197, 11.172], [7.65, 5.721, 10.699], [4.323, 5.068, 6.135], [10.28, 7.705, 11.641], [1.332, 8.098, 11.348], [1.423, 5.635, 19.996], [5.189, 3.599, 8.258], [0.984, 2.083, 9.271], [5.562, 2.706, 5.878], [8.707, 5.099, 11.779], [8.28, 10.356, 7.608], [6.274, 0.824, 12.387], [6.818, 10.139, 8.291], [4.544, 0.043, 5.488], [1.986, 0.027, 12.884], [3.343, 3.419, 13.75], [5.45, 5.924, 15.817], [9.502, 9.184, 9.727], [5.759, 1.071, 6.042], [3.595, 9.379, 7.639], [9.134, 5.048, 14.77], [4.754, 2.735, 10.713], [9.48, 6.137, 7.262], [2.316, 10.428, 14.466], [8.721, 3.647, 7.612], [3.735, 7.748, 5.63], [1.546, 9.078, 10.063], [0.486, 8.895, 6.005], [0.181, 2.52, 10.601], [7.7, 7.32, 10.953], [1.92, 6.02, 6.81], [4.563, 8.34, 8.443], [8.585, 1.446, 11.442], [1.916, 9.595, 5.56], [6.332, 4.787, 10.621], [0.292, 7.362, 5.436], [3.802, 6.676, 10.745], [6.107, 1.769, 13.685], [8.717, 0.44, 6.136], [3.476, 9.358, 6.01], [0.119, 4.393, 5.853], [10.071, 3.192, 6.847], [10.059, 1.88, 11.932], [9.642, 1.796, 6.135], [0.574, 0.648, 8.635], [7.685, 7.68, 15.624], [1.914, 8.948, 12.57], [6.818, 5.561, 13.46], [8.234, 5.179, 7.749], [8.215, 9.502, 12.0], [5.866, 0.78, 7.638], [6.61, 5.953, 24.069], [8.366, 5.872, 20.02], [4.861, 7.066, 23.778], [6.447, 6.795, 20.155], [6.609, 4.58, 25.541], [4.842, 4.247, 21.473], [1.362, 3.289, 25.169], [10.047, 8.392, 21.589], [3.112, 4.58, 25.54], [6.627, 0.438, 21.892], [8.361, 8.54, 25.165], [3.087, 1.748, 20.207], [1.364, 9.795, 23.582], [4.796, 0.396, 19.946], [8.347, 4.321, 21.435], [4.268, 1.218, 16.343], [3.11, 5.953, 24.066], [3.11, 9.83, 25.541], [10.111, 0.706, 24.065], [10.111, 4.583, 25.541], [3.111, 2.139, 25.595], [6.611, 7.389, 25.594], [1.399, 9.544, 21.437], [1.362, 4.544, 23.585], [6.532, 1.731, 20.204], [10.152, 5.725, 21.898], [8.137, 0.153, 19.797], [6.544, 0.935, 15.009], [4.816, 5.6, 19.969], [8.359, 4.544, 23.586], [8.361, 3.289, 25.168], [0.262, 6.628, 17.859], [10.111, 2.141, 25.593], [3.11, 7.389, 25.591], [4.861, 1.818, 23.778], [10.111, 7.392, 25.593], [10.066, 3.224, 21.783], [4.827, 8.11, 19.968], [7.192, 2.993, 13.726], [8.359, 9.794, 23.581], [10.041, 0.47, 21.877], [3.093, 3.146, 21.71], [1.121, 1.21, 16.319], [3.133, 0.455, 21.912], [8.36, 7.069, 23.777], [3.124, 5.692, 21.95], [6.568, 5.677, 21.913], [8.4, 9.556, 21.511], [3.132, 8.435, 21.77], [8.352, 2.798, 19.97], [10.166, 1.791, 20.279], [6.61, 0.704, 24.068], [6.392, 1.532, 18.009], [2.761, 2.574, 18.038], [10.11, 9.832, 25.534], [1.362, 8.54, 25.165], [4.86, 9.791, 23.584], [1.362, 1.821, 23.778], [10.266, 6.885, 20.137], [1.345, 4.305, 21.499], [4.862, 4.542, 23.583], [6.612, 2.139, 25.594], [6.612, 9.83, 25.54], [4.861, 8.537, 25.167], [1.435, 8.139, 19.952], [8.361, 1.82, 23.777], [3.11, 0.704, 24.069], [4.867, 9.562, 21.412], [1.36, 7.069, 23.776], [3.129, 6.973, 20.31], [10.11, 5.955, 24.069], [4.862, 3.288, 25.167], [7.745, 10.038, 17.045], [2.188, 4.962, 16.413], [6.638, 7.085, 18.073], [4.659, 6.603, 12.13], [2.227, 6.788, 11.106], [1.712, 2.999, 16.698], [1.388, 0.423, 20.008], [2.723, 3.295, 12.244], [3.931, 5.225, 10.021], [4.666, 2.455, 13.778], [2.251, 2.98, 14.816], [6.605, 3.175, 21.7], [5.21, 6.209, 13.863], [10.459, 9.42, 16.897], [9.874, 1.076, 18.293], [1.774, 7.937, 15.729], [5.796, 0.539, 16.672], [1.78, 6.612, 17.0], [9.123, 8.444, 19.148], [2.732, 9.854, 17.415], [4.848, 2.868, 19.939], [1.598, 9.946, 16.172], [9.1, 9.975, 18.141], [5.225, 7.9, 14.381], [5.349, 9.21, 16.748], [3.82, 4.961, 14.005], [0.192, 3.51, 17.263], [1.289, 2.898, 20.022], [8.473, 4.274, 13.425], [6.809, 8.371, 21.407], [3.09, 6.992, 18.091], [6.196, 7.531, 16.421]]}, "structure_after_r2SCAN": {"cell_angstrom": [10.5, 10.5, 31.0], "elements": "O O Si O O O O O O Si Si Si Si O O Si O Si O O O Si Si O O Si O O Si O O O O Si O Si Si O O Si O O O O O O O O Si O O O Si O O O O Si Si Si Si O Si Si O O O O O Si O O Hf O O Hf O Hf Hf O O O Hf Hf O O Hf O Hf O Hf O O O Hf O Hf O O O O O Hf O O O O O O O O O O O O O O O O Hf O O Hf Hf O O O Hf O O Hf Hf O O O Hf O O Hf Hf O Hf Hf Hf O O O O O W O O O O O O W O O O W W O O O W W O O O O O W O O W", "tags": "11001001010010001110111011101010100111100110100101100101011000010011101021212121212121112222221211111221222211121111211111121122221122221221212211111111111111111111111111111111", "positions_angstrom": [[0.488, 0.702, 12.431], [4.367, 8.095, 10.043], [0.344, 5.976, 6.332], [9.718, 9.804, 5.52], [2.499, 2.133, 9.778], [4.152, 6.838, 8.019], [7.251, 0.693, 5.405], [9.825, 3.009, 13.054], [0.529, 8.757, 7.639], [7.421, 0.304, 11.402], [0.458, 9.596, 9.011], [3.5, 6.407, 6.592], [5.084, 4.088, 9.844], [6.832, 5.11, 6.882], [0.654, 3.058, 8.063], [5.507, 4.121, 6.75], [6.869, 10.46, 9.901], [8.96, 8.414, 11.074], [8.2, 5.647, 9.229], [6.113, 8.684, 8.024], [3.098, 0.838, 12.008], [3.268, 2.25, 11.207], [7.689, 5.701, 10.716], [4.323, 5.068, 6.135], [10.328, 7.763, 11.676], [1.386, 8.139, 11.377], [1.345, 5.993, 20.089], [5.189, 3.599, 8.258], [0.974, 2.088, 9.28], [5.562, 2.706, 5.878], [8.755, 5.039, 11.75], [8.28, 10.356, 7.608], [6.275, 0.844, 12.422], [6.818, 10.139, 8.291], [4.544, 0.043, 5.488], [1.95, 0.083, 12.905], [3.348, 3.526, 13.764], [5.507, 6.029, 15.813], [9.509, 9.181, 9.727], [5.759, 1.071, 6.042], [3.595, 9.379, 7.639], [9.222, 5.003, 14.768], [4.742, 2.751, 10.711], [9.48, 6.137, 7.262], [2.145, 10.594, 14.492], [8.721, 3.647, 7.612], [3.735, 7.748, 5.63], [1.559, 9.075, 10.048], [0.486, 8.895, 6.005], [0.132, 2.56, 10.565], [7.766, 7.297, 10.981], [1.92, 6.02, 6.81], [4.563, 8.34, 8.443], [8.55, 1.46, 11.39], [1.916, 9.595, 5.56], [6.375, 4.753, 10.622], [0.292, 7.362, 5.436], [3.858, 6.703, 10.79], [6.082, 1.809, 13.715], [8.717, 0.44, 6.136], [3.476, 9.358, 6.01], [0.119, 4.393, 5.853], [10.071, 3.192, 6.847], [10.024, 1.884, 11.888], [9.642, 1.796, 6.135], [0.574, 0.648, 8.635], [7.68, 7.885, 15.746], [1.987, 9.004, 12.573], [6.924, 5.603, 13.473], [8.234, 5.179, 7.749], [8.207, 9.516, 11.992], [5.866, 0.78, 7.638], [6.519, 6.345, 24.163], [8.282, 6.201, 20.115], [4.77, 7.459, 23.872], [6.37, 7.148, 20.275], [6.518, 4.972, 25.635], [4.757, 4.615, 21.578], [1.272, 3.682, 25.263], [9.926, 8.77, 21.64], [3.021, 4.973, 25.634], [6.537, 0.822, 21.971], [8.27, 8.932, 25.259], [3.012, 2.108, 20.328], [1.273, 10.187, 23.676], [4.702, 0.742, 20.034], [8.265, 4.664, 21.53], [4.121, 1.329, 16.324], [3.019, 6.345, 24.161], [3.02, 10.222, 25.635], [10.02, 1.099, 24.159], [10.02, 4.975, 25.636], [3.02, 2.532, 25.69], [6.52, 7.782, 25.688], [1.303, 9.907, 21.526], [1.272, 4.936, 23.679], [6.436, 2.089, 20.28], [10.071, 6.099, 21.989], [7.974, 0.422, 19.838], [6.424, 0.995, 15.064], [4.743, 5.96, 20.07], [8.268, 4.937, 23.68], [8.27, 3.681, 25.263], [0.187, 6.894, 17.931], [10.02, 2.533, 25.687], [3.019, 7.781, 25.686], [4.77, 2.21, 23.873], [10.02, 7.784, 25.687], [9.991, 3.592, 21.837], [4.76, 8.469, 20.046], [7.217, 2.995, 13.751], [8.268, 10.186, 23.675], [9.937, 0.853, 21.938], [3.018, 3.512, 21.823], [1.066, 1.48, 16.374], [3.044, 0.822, 22.001], [8.27, 7.461, 23.872], [3.038, 6.068, 22.034], [6.481, 6.045, 22.006], [8.297, 9.947, 21.64], [3.044, 8.808, 21.838], [8.264, 3.116, 20.04], [10.124, 2.166, 20.336], [6.52, 1.096, 24.163], [6.189, 1.743, 18.03], [2.725, 2.848, 18.076], [10.019, 10.225, 25.629], [1.271, 8.932, 25.259], [4.77, 10.183, 23.678], [1.272, 2.213, 23.872], [10.181, 7.23, 20.232], [1.277, 4.678, 21.599], [4.771, 4.934, 23.677], [6.521, 2.532, 25.689], [6.521, 10.223, 25.634], [4.771, 8.929, 25.262], [1.338, 8.497, 20.042], [8.27, 2.212, 23.872], [3.02, 1.096, 24.163], [4.782, 9.919, 21.506], [1.27, 7.462, 23.871], [3.047, 7.34, 20.39], [10.019, 6.347, 24.163], [4.771, 3.68, 25.261], [7.589, 10.282, 17.116], [2.117, 5.214, 16.44], [6.54, 7.269, 18.137], [4.772, 6.644, 12.122], [2.284, 6.823, 11.154], [1.671, 3.261, 16.75], [1.311, 0.788, 20.099], [2.723, 3.377, 12.252], [3.977, 5.262, 10.032], [4.662, 2.543, 13.752], [2.262, 3.185, 14.857], [6.525, 3.536, 21.775], [5.303, 6.275, 13.895], [10.304, 9.73, 16.921], [9.773, 1.353, 18.378], [1.676, 8.192, 15.806], [5.641, 0.678, 16.738], [1.696, 6.862, 17.067], [9.048, 8.72, 19.148], [2.549, 10.074, 17.538], [4.764, 3.232, 20.028], [1.454, 10.192, 16.26], [8.943, 10.279, 18.231], [5.282, 7.979, 14.336], [5.231, 9.313, 16.747], [3.89, 5.054, 13.981], [0.161, 3.752, 17.366], [1.242, 3.277, 20.1], [8.496, 4.27, 13.434], [6.731, 8.737, 21.506], [2.996, 7.256, 18.166], [6.164, 7.685, 16.477]]}, "run_times": ["melt and quench of 2 cells with the learned potential PET-MAD, 64 runs (176 atoms): 2,266 to 5,828 s each on 4 vCPUs (AMD EPYC, Intel Xeon).", "r²SCAN relaxation, 126 runs (176 atoms): 113 to 816 s each on 16 vCPUs (AMD EPYC, Intel Xeon).", "HSE06 single point, 4 runs (176 atoms): 574 to 992 s each on 16 vCPUs (AMD EPYC, Intel Xeon).", "r²SCAN relaxation (176 atoms): 554 s on 16 vCPUs (AMD EPYC)."]}